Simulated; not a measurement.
{"formula": "RbMnCmWO6", "space_group": "P2_1", "property": "Bader charges", "method": {"name": "r²SCAN+U (U = 1.7 eV on Mn and 3 eV on W), with Bader's analysis of the density", "program": "our DFT code", "known_error": "In our tests on over 100 crystals, our DFT code's and VASP's mean charges of an element differed by 0.01 e in the median, and by about 0.3 e at most, in perchlorates, where our DFT code's match a calculation with all the electrons."}, "notes": ["Sites are numbered by element in the order of the structure's list, and are given only where an element's atoms differ by 0.05 e or more.", "A Bader charge is not an oxidation state: in a salt it's usually smaller, and in an alloy it also counts how the atoms share the space.", "Our own script averages the atoms' charges, and gives any maximum of the density on a bond between two like atoms of a non-metal or metalloid to those atoms.", "The values leave out spin–orbit coupling.", "The remaining notes are on the crystal's structure and ground state.", "Nearly all the compounds of Cm from which the hull is built are copies of like elements' compounds, so a missing competing phase is likelier than usual.", "In our tests on oxides, the gap in r²SCAN with a U missed measured ones by 0.5 eV on average, and was about as often too wide as too narrow.", "r²SCAN+U can choose the wrong magnetic order, or give one to a crystal that really has none."], "caution": "The crystal's structure or ground state is in some doubt; see the notes after the results.", "values": {"mean_charges_e": {"Rb": 0.87, "Mn": 1.52, "Cm": 2.14, "W": 3.14, "O": -1.28}, "charges_of_unlike_sites_e": {"O1": -1.24, "O2": -1.26, "O3": -1.37, "O4": -1.16, "O5": -1.31, "O6": -1.33}, "mean_basin_volumes_Å3": {"Rb": 24.1, "Mn": 12.0, "Cm": 16.2, "W": 8.8, "O": 13.7}}, "structure": {"cell": {"a": 5.477, "b": 5.578, "c": 9.382, "beta": 92.25}, "sites": [["Rb", "2a", 0.2342, 0, 0.0104], ["Mn", "2a", 0.255, 0.5082, 0.7052], ["Cm", "2a", 0.2627, 0.0478, 0.4999], ["W", "2a", 0.2269, 0.499, 0.2683], ["O", "2a", 0.053, 0.186, 0.7382], ["O", "2a", 0.0544, 0.2065, 0.2595], ["O", "2a", 0.1534, 0.4679, 0.4912], ["O", "2a", 0.2935, 0.5101, 0.0834], ["O", "2a", 0.4396, 0.7636, 0.335], ["O", "2a", 0.4881, 0.7918, 0.6639]], "relaxed_in": "r²SCAN+U (U = 1.7 eV on Mn and 3 eV on W)", "starting_structure": "a guess, made by putting other elements into another crystal's structure, with its cell estimated from like compounds, by learned potentials and a fit to DFT's volumes"}, "ground_state": {"method": "r²SCAN+U", "program": "our DFT code", "energy_above_hull_meV_per_atom": 12, "magnetic_order": "ferrimagnetic", "kind_of_order_is_decided_in_this_method": false}, "notes_on_the_results": {"notes": ["The remaining notes are on the crystal's structure and ground state.", "The magnetic order is undecided, since the lowest states are too close to rank with confidence."]}, "run_times": {"this_property": ["Our DFT code, r²SCAN+U single point with Bader charges (20 atoms, 128 k-points, spin-polarised): 2.3 min on 16 vCPUs (Intel Xeon)."]}}